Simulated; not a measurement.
{"formula": "Sr2C3", "space_group": "Fdd2", "property": "relaxed structure and formation energy", "method": {"name": "r²SCAN", "program": "dft", "known_error": "On alloys and other crystals with few anions or none in our tests, it missed measured formation enthalpies by 0.05 eV per atom and volumes by 1.5% on average. Its competing phases and elements may have used any of our builds. Put on one zero, their energies agreed within 0.13 meV per atom in nine of ten, but about one magnetic run in fifty ended in another state."}, "notes": ["A learned potential took the relaxation's first steps, and DFT finished it. No distortion of lower symmetry was looked for, except any that an order of spins or orbitals brings, so the crystal may be unstable against one.", "The hull is built from a list of measured and predicted phases of these elements, in the same method. Most of those were relaxed by a learned potential and then loosely by DFT, which in a few left the potential's cell as it was.", "A label such as C1 counts that element's sites, in the structure's order.", "The gap in r²SCAN is typically 20 to 30% too narrow, by our tests."], "caution": "Some of these results are doubtful; see the notes after them.", "values": {"formation_energy_eV_per_atom": -0.151, "energy_above_hull_meV_per_atom": 22, "cohesive_energy_eV_per_atom": 5.44, "band_gap_eV": 1.35, "gap_is_direct": false, "least_direct_gap_eV": 1.84, "density_g_per_cm3": 3.72, "volume_Å3_per_atom": 18.88, "magnetic_order": "none", "dimensions_of_bonding": 3, "is_polar": true, "nearest_neighbours_Å": {"C–C": 1.33, "Sr–C": 2.69}, "neighbours": {"Sr": "6 C at 2.69 to 2.81 Å [2 more C at 3.27 to 3.31 Å]", "C1": "2 C at 1.33 Å (179° apart) and 4 Sr (2 at 2.73 and 2 at 2.76 Å)", "C2": "1 C at 1.33 Å and 4 Sr at 2.69 to 2.81 Å"}, "shortest_distances_of_other_pairs_Å": {"Sr–Sr": 3.59}, "lowest_mixture_of_other_formulas": [{"formula": "SrC2", "space_group": "C2/c", "share_of_atoms": 0.9, "formation_energy_eV_per_atom": -0.141, "structure_is_from": "the Materials Project"}, {"formula": "Sr", "share_of_atoms": 0.1}], "energy_above_that_mixture_meV_per_atom": -24}, "structure": {"cell": {"a": 10.447, "b": 17.592, "c": 4.109}, "sites": [["Sr", "16b", 0.1092, 0.1886, 0], ["C", "8a", 0, 0, 0.2448], ["C", "16b", 0.1037, 0.0438, 0.2431]], "relaxed_in": "r²SCAN", "before_relaxation": {"source": "a guess, made by putting other elements into another crystal's structure, and relaxing or resizing it with learned potentials", "space_group": "Fdd2", "cell": {"a": 10.307, "b": 17.755, "c": 4.06}, "sites": [["Sr", "16b", 0.1113, 0.189, 0], ["C", "8a", 0, 0, 0.2465], ["C", "16b", 0.1012, 0.0463, 0.2441]]}}, "notes_on_the_results": {"notes": ["In a separate calculation of its elastic constants at 0 K, a strain lowered the structure's energy, so it came out mechanically unstable. These values are for it undistorted.", "Through its 6 C, Sr shares edges with 5 Sr, and corners with 8 Sr (Sr–C–Sr 83 to 179°).", "The formation energy is relative to fcc Sr (ferromagnetic in r²SCAN, unlike the real metal; the moments lower that metal by about 8 meV per Sr atom) and graphite.", "The crystal lies 22 meV per atom above another structure of this formula, one from our own calculations in space group C2/m. That structure has a formation energy of −0.172 eV per atom and 17.4 Å³ per atom, and is listed with 5 atoms in its primitive cell. On its own mesh of k-points, that structure's gap is 1.2 eV in r²SCAN.", "The relaxed crystal is itself among the listed phases, one built by analogy with a form of Ca₂C₃.", "No moments survive from a start with parallel spins.", "The band gap is indirect, from a point near k = (0.96, 0.92, 0.03) to a point near k = (0.98, 1, 0.37). The least direct gap lies at the zone-boundary point k = (0.5, 0.5, 0.5). Here k is in the reciprocal axes of the conventional cell."]}, "run_times": {"relaxation_and_ground_state": ["The learned potential PET-MAD, first guess at the structure, which DFT may not use (10 atoms): 13 s on 4 vCPUs (Intel Xeon).", "r²SCAN single point, 2 runs (10 atoms): 11 s (81 k-points, spin-polarised) and 19 s (225 k-points) on 4 vCPUs (AMD EPYC).", "r²SCAN relaxation (10 atoms, 81 k-points, 5 steps): 13 s on 4 vCPUs (AMD EPYC).", "r²SCAN single point with band energies, 3 runs (10 atoms, 81 k-points): from 11 s (bands at 27 k-points) to 15 s (bands at 76 k-points) on 4 vCPUs (AMD EPYC), summing to 38 s.", "Together these used 6.3 vCPU-minutes."]}}